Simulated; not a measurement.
{"formula": "Ca2Zn3GaGe4", "space_group": "P-4m2", "property": "plasma frequency and Fermi velocity", "method": {"name": "r²SCAN", "program": "The DFT code and BoltzTraP2 26.3.1", "known_error": "In our tests on 28 metals, its plasma frequencies missed the measured ones by 13% in the median and were mostly too high, most of all in the magnets Fe and FeSn, at 1.7 and 2.6 times the measured."}, "notes": ["BoltzTraP2 interpolated the bands from 12090 irreducible k-points. The sums over the Fermi surface are at 300 K, without spin–orbit coupling. The plasma frequency is Drude's, unscreened. All electrons are taken to have one mean free path λ, which isn't calculated. Correlations that make electrons heavier are left out."], "values": {"plasma_frequency_eV": 4.9, "rms_fermi_velocity_1e5_m_per_s": 9.97, "resistivity_times_mean_free_path_1e-16_ohm_m2": 23.1, "lowest_plasma_frequency_eV": 0.97, "highest_plasma_frequency_eV": 5.96, "resistivity_times_mean_free_path_along_best_axis_1e-16_ohm_m2": 15.8, "resistivity_times_mean_free_path_along_worst_axis_1e-16_ohm_m2": 321}, "structure": {"cell": {"a": 4.349, "c": 10.374}, "sites": [["Ca", "2g", 0, 0.5, 0.2569], ["Zn", "1a", 0, 0, 0], ["Zn", "2g", 0, 0.5, 0.6311], ["Ga", "1b", 0.5, 0.5, 0], ["Ge", "1c", 0.5, 0.5, 0.5], ["Ge", "1d", 0, 0, 0.5], ["Ge", "2g", 0, 0.5, 0.8645]], "relaxed_in": "r²SCAN", "starting_structure": "a calculated one from the Alexandria database"}, "ground_state": {"method": "r²SCAN", "program": "dft", "energy_above_hull_meV_per_atom": 59, "magnetic_order": "none"}, "notes_on_the_results": {"notes": ["The plasma frequency is 5.96 eV in the ab plane and 0.97 along c, with a root mean square of 4.90. On their own k-mesh, these sums have 0.18 states per eV and atom at the Fermi level.", "The resistivity times λ is 15.8 × 10⁻¹⁶ Ω m² in the ab plane and 321 along c, with a harmonic mean of 23.1."]}, "run_times": {"this_property": ["r²SCAN single point with band energies (10 atoms, 256 k-points, bands at 50 k-points): 28 s on 4 vCPUs (AMD EPYC).", "r²SCAN single point with band energies, 17 runs (10 atoms, 256 k-points): from 13 s (bands at 252 k-points) to 84 s (bands at 2,418 k-points) on 16 vCPUs, summing to 14 min.", "BoltzTraP2, band interpolation and Boltzmann transport, 5 runs (10 atoms, 5 bands): from 7 s (50 irreducible k-points) to 21 s (1,672 irreducible k-points) on 4 vCPUs, summing to 53 s.", "BoltzTraP2, band interpolation and Boltzmann transport, 2 runs (10 atoms, 5 bands): 96 s (4,464 irreducible k-points) and 13 min (12,090 irreducible k-points) on 32 vCPUs.", "Together these used 12 vCPU-hours."]}}